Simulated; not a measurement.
{"formula": "Sr4Ta2O9", "space_group": "P6_3/m", "property": "surface energy and band edges", "of": {"face": "(1 0 -1 0)", "termination": "half a plane of Sr, with O at 0.20 Å beneath it as cut"}, "method": {"name": "r²SCAN on a slab", "program": "dft"}, "notes": ["The cut leaves half of one plane on each side, and a face that ends in a whole plane can have very different values.", "The cut breaks 21.7 Sr–O (2.46 to 2.97 Å) bonds per nm², for the two new faces together.", "The slab is bare and stoichiometric. A learned potential (PET-OMat) chose its cut and starting positions, from which r²SCAN relaxed it, with its middle held.", "The values leave out spin–orbit coupling.", "The remaining notes are on the crystal's structure and ground state.", "In a wide-gap oxide of Ti, V, Nb, Ta, Mo or W, the gap in r²SCAN is typically 0 to 15% below the measured edge of absorption, by our tests."], "caution": "Some of these results are doubtful; see the notes after them.", "values": {"surface_energy_J_per_m2": null, "ionisation_energy_eV": null, "electron_affinity_eV": null}, "structure": {"cell": {"a": 5.885, "c": 15.69}, "sites": [["Sr", "2a", 0, 0, 0.25], ["Sr", "2b", 0, 0, 0], ["Sr", "4f", "1/3", "2/3", 0.1375], ["Ta", "4f", "1/3", "2/3", 0.6548], ["O", "6h", 0.4495, 0.04, 0.25], ["O", "12i", 0.0823, 0.3506, 0.6029]], "relaxed_in": "r²SCAN", "starting_structure": "a calculated one from the Alexandria database", "slab": {"atoms": 90, "thickness_A": 15.3, "surface_cell": {"a": 5.89, "b": 15.69, "gamma": 90.0}}}, "ground_state": {"method": "r²SCAN", "program": "dft", "energy_above_hull_meV_per_atom": 7, "magnetic_order": "none"}, "notes_on_the_results": {"notes": ["More than 3.5 Å below the face, neighbouring atoms move 0.6 Å against each other as the slab relaxes, so it may no longer be a piece of this crystal. So its figures are unreliable, and none is given as a value.", "The remaining notes are on the crystal's structure and ground state.", "The crystal lies 7 meV per atom above another structure of this formula, one from Alexandria in space group P2_1/c."], "on_the_method": {"known_error": "None applies, since it gives no value."}}, "run_times": {"this_property": ["The learned potential PET-OMat, first guess at the structure, which DFT may not use (30 atoms): 11 s on 4 vCPUs (Intel Xeon).", "The learned potential PET-OMat, screening and relaxations of candidate slabs, 5 runs: from 2.7 min (at most 128 atoms, 1 face) to 14 min (at most 128 atoms, 10 faces) on 16 vCPUs (AMD EPYC), summing to 41 min.", "r²SCAN relaxation in a fixed cell, 7 runs (cell with vacuum): from 35 s (60 atoms, 6 k-points, 7 steps) to 2.4 min (150 atoms, 3 k-points, 12 steps) on 16 vCPUs (AMD EPYC), summing to 9.5 min.", "r²SCAN single point, 12 runs: from 15 s (60 atoms, 16 k-points) to 15 min (150 atoms, 40 k-points, cell with vacuum) on 16 vCPUs (AMD EPYC), summing to 29 min.", "r²SCAN single point, 3 runs (30 atoms): from 29 s to 34 s (both of those: 40 k-points) on 4 vCPUs (AMD EPYC), summing to 96 s.", "r²SCAN single point with band energies, 3 runs (8 k-points, cell with vacuum): from 2.5 min (120 atoms, bands at 22 k-points) to 4.4 min (150 atoms, bands at 14 k-points) on 16 vCPUs (AMD EPYC), summing to 10 min.", "r²SCAN single point with band energies (30 atoms, 32 k-points, bands at 1 k-point): 14 s on 4 vCPUs (AMD EPYC).", "HSE06 single point with band energies (30 atoms, 32 k-points, bands at 2 k-points): 47 s on 16 vCPUs (AMD EPYC).", "HSE06 single point (90 atoms, 3 k-points, cell with vacuum): 2.0 min on 16 vCPUs (AMD EPYC).", "Together these used 25 vCPU-hours.", "These runs were for 5 cuts of its faces together."]}}